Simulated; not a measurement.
{"fragment": "cyclo[C(CHCHO)CHCHCHCH]", "formula": "C7H6O", "face": "Rh(100)", "about": "Part of a network of reactions for the thermal atomic layer deposition of Rh on itself. The slab was cut from the crystal at rev-vdW-DF2's lattice (a = 3.811 Å), and is 7.6 Å thick, with its lowest 60% of atoms held. In rev-vdW-DF2 its surface energy is 14% above that of the lowest face that was tried, (111). In rev-vdW-DF2's tests of this slab with Cl, CO and an adatom, a finer k-mesh than the energies' moved an energy of adsorption by up to 0.01 eV (0.6%), a wider cell (where the site was the same) by 0.007 eV (0.4%), and more held layers by 0.02 eV (1.1%), where the percentages are of those energies' mean size.", "method": "Plane-wave PAW DFT. rev-vdW-DF2 made the structures and vibrations, from starts that learned potentials proposed, and r²SCAN+rVV10, optB88-vdW and RPBE are single points on those structures. optB88-vdW is close kin to rev-vdW-DF2, so their agreement shows little, and RPBE has no dispersion, so it binds large fragments too weakly. A star marks what is adsorbed. Each fragment is alone in its cell on a clean face, where a film that grows is crowded and rough. Energies are electronic, with no zero-point energy unless they say so. The slab is Rh80, with its lowest 48 atoms held, in a cell of 1.16 nm² by 22.5 Å, with a dipole correction. Its k-mesh is 2×2 shifted for structures and 3×3 for energies, which are extrapolated from a Gaussian smearing of 0.2 eV. Each energy had a search for lower electronic states. rev-vdW-DF2's also tested for a magnet, and the other methods have spin only where it found one. Free molecules and solids were relaxed in rev-vdW-DF2 too, in cells and meshes of their own, and each method has one cutoff for them and the slab. Atoms count as bonded within 1.22 times the sum of their covalent radii plus 0.1 Å, and hollows of different stacking aren't told apart. Wavenumbers are with the slab held still, so by the reduced mass the stretch of a bond to one of its atoms is too low, by up to about half where that atom is much the lighter.", "search": "The learned potential PET-MAD relaxed 112 starts, which were made by docking it at random sites. It then tried 96 changes to the lowest. Another learned potential relaxed 144 more starts. DFT relaxed 5 of the proposed structures.", "known_errors": ["Against 9 binding energies of H, O and small molecules on Ru, Rh and Ir, derived from measurements, the mean absolute error was 0.33 eV (29% of the mean size) in rev-vdW-DF2, 0.49 (43%) in r²SCAN+rVV10, 0.33 (29%) in optB88-vdW and 0.29 (25%) in RPBE. In rev-vdW-DF2, all of them were too strong. RPBE's error is mostly that of NH₃ and two alkanes, which it binds too weakly or not at all. In rev-vdW-DF2, 7 differences between them of over 0.2 eV (0.61 on average) were 25% off, and 100% had the right sign. So rev-vdW-DF2 missed our pass mark (0.2 eV and 25%, with differences under 50% off and 85% right in sign). Trends between faces are barely tested. No measured case had a halogen, a precursor or a large ligand, or was on Mo or a compound.", "A random 75 early fragments were searched again, about three times as hard and from another seed. In rev-vdW-DF2 that found a state over 0.1 eV lower (3% of a mean formation energy) in 6 of them, by at most 0.8 eV. The larger ones among them had had about 50 to 65 starts on PET-MAD, where later ones have 112."], "first_starts_that_became_something_else_on_PET-MAD": {"cyclo[C(CHCHO)CCHCHCH]* + H*": 9, "cyclo[C(CHCO)CHCHCHCH]* + H*": 2, "cyclo[C(CHCHO)CHCCHCH]* + H*": 2, "cyclo[C(CCHO)CHCCHCH]* + 2 H*": 1, "others": 1}, "adsorption_energy_eV": {"reaction": "cyclo[C(CHCHO)CHCHCHCH](g) → cyclo[C(CHCHO)CHCHCHCH]*", "rev-vdW-DF2": -4.91, "r²SCAN+rVV10": -5.6, "optB88-vdW": -4.7, "RPBE": -2.64, "range": "2.96 eV, 66% of their mean size (0.90 eV without RPBE)", "signs": "agree"}, "formation_energy_eV": {"reaction": "H2O(g) + 7 CH4(g) → cyclo[C(CHCHO)CHCHCHCH]* + 12 H2(g)", "rev-vdW-DF2": 5.23, "r²SCAN+rVV10": 5.83, "optB88-vdW": 5.29, "RPBE": 8.28, "range": "3.05 eV, 50% of their mean size (0.60 eV without RPBE)", "signs": "agree"}, "desorption": {"about": "Whole, by detailed balance with an ideal gas, assuming that every collision sticks with no barrier, on 15 sites a nm². It may react sooner. The adsorbate's atoms vibrate harmonically on a rigid slab, with imaginary modes and those under 50 cm⁻¹ raised to that, which understates the entropy of what is loosely bound.", "°C": [200, 300, 400], "rev-vdW-DF2_zero_point_change_on_adsorbing_eV": -0.01, "free_energy_of_adsorption_at_10_Pa_eV": {"rev-vdW-DF2": [-3.39, -3.07, -2.75], "r²SCAN+rVV10": [-4.08, -3.76, -3.44], "optB88-vdW": [-3.18, -2.86, -2.54], "RPBE": [-1.12, -0.8, -0.48]}, "log10_rate_constant_per_s": {"rev-vdW-DF2": [-32.2, -23.1, -16.8], "r²SCAN+rVV10": [-39.6, -29.2, -22.0], "optB88-vdW": [-30.0, -21.3, -15.2], "RPBE": [-8.0, -3.2, 0.2], "range": [31.6, 26.0, 22.2], "range_without_RPBE": [9.6, 7.9, 6.8]}}, "in_rev-vdW-DF2": {"bonded": "O to 1 Rh; C to 1 Rh (×6); C to 2 Rh", "bonds_to_the_slab_Å": {"O1–Rh(s)": [2.02], "C2–Rh(s)": [2.18], "C4–Rh(s)": [2.31], "C6–Rh(s)": [2.15], "C7–Rh(s)": [2.35, 2.52], "C9–Rh(s)": [2.24], "C11–Rh(s)": [2.15], "C13–Rh(s)": [2.12]}, "own_bonds_Å": {"O1–C2": 1.33, "C2–C4": 1.46, "C4–C6": 1.44, "C6–C7": 1.47, "C7–C9": 1.44, "C9–C11": 1.47, "C6–C13": 1.48, "C11–C13": 1.48}, "bader_charge_e": -0.57, "bader_charges_e": {"O1": -1.0, "C2": 0.57, "C4": -0.09, "C6": -0.07, "C7": -0.1, "C9": -0.09, "C11": -0.09, "C13": -0.09}, "work_function_eV": {"clean": 5.37, "with_it": 4.64}, "d_band_centre_of_the_bonded_atoms_when_clean_eV": -1.69, "largest_move_of_a_slab_atom_Å": 0.12, "wavenumbers_cm-1": "67 98 141 185 279 294 317 361 380 415 488 537 580 618 721 744 751 754 770 805 844 861 871 929 970 984 1023 1123 1175 1193 1252 1270 1307 1322 1343 1411 2898 3035 3046 3056 3090 3103", "poses_and_their_eV_above_it_on_the_structures_mesh": [["O to 1 Rh; C to 1 Rh (×6); C to 2 Rh", 0.0], ["O to 2 Rh; C to 1 Rh (×7)", 0.2], ["O to 2 Rh; C to 1 Rh (×7)", 0.23], ["O to 2 Rh; C to 1 Rh (×7)", 0.55]], "structure_Å": "O1 0.00 0.00 2.01; C2 0.10 -1.33 2.06; H3 -0.74 -1.85 2.57; C4 1.38 -2.00 2.10; H5 1.36 -3.02 2.49; C6 2.68 -1.36 2.04; C7 3.93 -2.12 2.10; H8 3.98 -3.14 2.47; C9 5.03 -1.19 2.13; H10 6.00 -1.41 2.57; C11 4.49 0.17 2.06; H12 4.98 0.99 2.59; C13 3.02 0.08 2.00; H14 2.39 0.80 2.54; Rh(s) -0.24 0.57 0.09; Rh(s) -0.24 -2.15 0.07; Rh(s) 2.46 -2.19 0.06; Rh(s) 5.18 -2.16 0.11; Rh(s) 5.15 0.56 0.05; Rh(s) 2.50 0.56 0.00"}, "run_times": ["a search for a fragment's poses with the learned potential PET-MAD (94 atoms): 1,218 s on 16 vCPUs (Intel Xeon).", "relaxations with a learned potential, and not DFT (94 atoms): 16 s on one shared H100.", "rev-vdW-DF2 relaxation of a slab, 6 runs (80 to 94 atoms): 67 to 209 s each on 16 vCPUs (AMD EPYC, Intel Xeon).", "rev-vdW-DF2 single point on a slab, with a search for lower electronic states, 3 runs (80 to 94 atoms): 26 to 684 s each on 16 vCPUs (AMD EPYC, Intel Xeon).", "r²SCAN+rVV10 single point on a slab, with a search for lower electronic states, 2 runs (80 to 94 atoms): 309 to 631 s each on 16 vCPUs (Intel Xeon).", "optB88-vdW single point on a slab, with a search for lower electronic states, 2 runs (80 to 94 atoms): 98 to 117 s each on 16 vCPUs (Intel Xeon).", "RPBE single point on a slab, with a search for lower electronic states, 2 runs (80 to 94 atoms): 41 to 97 s each on 16 vCPUs (Intel Xeon).", "rev-vdW-DF2 force constants of an adsorbate by finite differences in the DFT code, 3 runs (94 atoms): 764 to 1,276 s each on 16 vCPUs (Intel Xeon)."]}